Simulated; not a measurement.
{"case": "O in place of As at the interface of Au(001) on GaAs(001)", "method": "The results below are calculated by density functional theory, and not measured. Each follows the name of its functional. The learned potential PET-MAD relaxed 54 starting structures. From its lowest, undistorted sites, forms found in other regions and displacements of the best, r²SCAN in our DFT code (PAW, 500 eV, Gaussian smearing of 0.1 eV) relaxed 15 to 0.02 eV/Å on a shifted 3×3 k-mesh, and gave the listed sites' values on 5×5. The slab has a dipole correction. Its two ends are held, at the distance that PET-MAD's relaxation or else the clean cell gave, unless r²SCAN's stress across it was over 0.3 GPa and so reset that. HSE06, also in our DFT code, ran on the whole cell at r²SCAN's structures. Its value is its difference from r²SCAN on 2×2, added to r²SCAN's. Taking that on 2×2 with another shift instead moves the energies and shifts that are given by up to 0.05 eV. For 3 of HSE06's sites our DFT code warned that a state with a gap or unpaired electrons might lie lower, which wasn't pursued. Band edges are the bulk crystal's in the same functional, placed in the cell by the potential at its atoms. For the lower density, only each region's lowest site, and any undistorted rival of a distorted one, were relaxed again by r²SCAN in a wider cell, with spin where they had it and values on 3×3. The meshes leave a change of under about 0.03 eV between the densities unresolved. A site has spin only where a moment is given. Nothing has spin–orbit coupling.", "check_against_measurements": "Too few measurements were found to check this method on compounds: r²SCAN missed 5 measured shifts of the barrier, all but one by hydrogen at an unknown density, by 0.06 eV (root mean square), against 0.14 eV for guessing no change. At contacts on Si and Ge the same method failed its checks of both segregation energies and shifts. No measurement tested a segregation or partition energy at a contact on a compound, which site is lowest, the barriers themselves, or any value in HSE06 or at the lower density.", "numerical_checks": "In 24 cases at contacts, r²SCAN single points in VASP came within 0.08 eV of our DFT code's for one segregation energy each and any shift, and a finer k-mesh moved those by up to 0.04 eV. A longer search found no lower site for that energy but for a form of Se in Si that only a dense sheet can take. A slab thinner by a fifth moved four dopants' energies at one contact by up to 0.07 eV from the semiconductor's interior and 0.13 eV from the metal's.", "limits": "This is one ordered interface at 0 K, with one dopant atom in each cell. It has no steps, dislocations, vacancies, clusters or second phases, which can dominate a real sample, and nothing tests whether so much of the dopant would dissolve.", "interface": "Calculated figures here are r²SCAN's, unless another method is named. Au (fcc, space group Fm-3m, with a = 4.12 Å before straining) is laid with its (001) face on GaAs(001), and its [1 0 0] direction along the semiconductor's [1 1 0]. The semiconductor has r²SCAN's own lattice, and the contact is strained to fit it, by −2.8% both along that direction and across it. That leaves it under a mean compression of 1.8 GPa, which a relaxed film lacks. That stress raises a dopant's energy inside the contact by about 0.06 eV for each 5 Å³ that it adds, and does the opposite for one that shrinks the crystal. This orientation was picked because it fits a small cell, and needn't be the one in which a real film grows. The GaAs ends in a plane of 4 Ga. The next plane has 8 Au, and the one over it 8 Au. The bonds from the semiconductor to the contact, up to 1.2 times the sum of the covalent radii, are 16 Ga–Au of 2.57 to 2.83 Å. The slab has 30 Å of the semiconductor under 15 Å of the contact. The contact's far face is held on the strained crystal's sites, and is bare. Hydrogen closes 6 of the 8 bonds of the semiconductor's far face, and lone pairs fill the rest. The learned potential PET-MAD searched over where each crystal ends and how the two lie, with single atoms of Au added or removed, and r²SCAN relaxed 10 of its lowest structures. The lowest of those was taken, with chemical potentials in the middle of their range. Short anneals with that potential then found no lower arrangement of the same atoms. The search may have missed a lower structure, and kept only abrupt ones, so any mixing or further reaction of the two crystals is left out. The structure wasn't compared with a measured one.", "definitions": "The segregation energy is that of the cell with O on the lowest site found at the interface, less that with it on the lowest found in one side's interior, both in place of As. It is negative where the dopant prefers the interface, which reaches from about 5.4 Å under the boundary to 4.3 Å over it. The boundary is the height at which GaAs, below, meets Au. The energies in sites count from that lowest site at the interface. Every cell is neutral and has one dopant, so in an interior too the dopants form a sheet. Its carriers can pass to the other side, 1 to 2 nm away, so that reference isn't a bulk crystal's at a set Fermi level. The shift is the doped cell's barrier for electrons less the clean cell's, from the electrostatic potential at the deep atoms of each side, so that it includes any band bending in the first 1 to 2 nm. The barrier for holes changes by as much the other way. A barrier lies between the Fermi level and a band edge of bulk GaAs, and is negative where the Fermi level is in that band. It wasn't tried in place of Ga or Au or as an interstitial, where it may lie lower.", "warnings": ["HSE06 had a coarse k-mesh here, on which other contacts' shifts were up to about 0.1 eV off."], "dopant_density_in_1e14_per_cm2": 1.56, "segregation_energy_eV": {"from the interior of GaAs": {"r2SCAN": -1.1, "HSE06": -1.12}}, "electron_barrier_shift_eV": {"r2SCAN": -0.25, "HSE06": -0.28}, "lowest_site_at_the_interface": {"relaxed_in": "r2SCAN", "place": "the second atomic layer of GaAs", "sort": "in place of As", "height_over_the_boundary_A": -2.9, "neighbours": "3 Ga at 1.98 to 1.99 Å", "replaces_atom": 81, "moved_off_that_site_A": 0.6}, "barriers_eV": {"r2SCAN": {"clean": {"for electrons": 0.6, "for holes": 0.36}, "doped": {"for electrons": 0.35, "for holes": 0.61}}, "HSE06": {"clean": {"for electrons": 0.84, "for holes": 0.51}, "doped": {"for electrons": 0.56, "for holes": 0.79}}}, "at_a_lower_density_in_r2SCAN": {"dopant_density_in_1e14_per_cm2": 0.78, "segregation_energy_eV": {"from the interior of GaAs": -1.23}, "electron_barrier_shift_eV": -0.12, "neighbours_at_the_interface": "3 Ga at 1.96 to 2.01 Å"}, "sites": [{"relaxed_in": "r2SCAN", "place": "the interior of GaAs", "sort": "in place of As", "height_over_the_boundary_A": -16.8, "neighbours": "3 Ga at 1.98 to 2.03 Å", "replaces_atom": 38, "moved_off_that_site_A": 0.4, "counts_as_the_interface": false, "energy_eV": {"r2SCAN": 1.1, "HSE06": 1.12}, "raises_the_upper_ends_levels_against_the_lowers_by_eV": {"r2SCAN": 0.47}}, {"relaxed_in": "r2SCAN", "place": "the interior of GaAs", "sort": "in place of As", "height_over_the_boundary_A": -16.3, "neighbours": "3 Ga at 1.98 to 2.04 Å", "replaces_atom": 38, "counts_as_the_interface": false, "energy_eV": {"r2SCAN": 1.12}, "raises_the_upper_ends_levels_against_the_lowers_by_eV": {"r2SCAN": 0.53}}, {"relaxed_in": "r2SCAN", "place": "the eighth atomic layer of GaAs", "sort": "in place of As", "height_over_the_boundary_A": -11.1, "neighbours": "3 Ga at 1.98 to 2.03 Å", "replaces_atom": 42, "moved_off_that_site_A": 0.5, "counts_as_the_interface": false, "energy_eV": {"r2SCAN": 1.03}, "raises_the_upper_ends_levels_against_the_lowers_by_eV": {"r2SCAN": 0.49}}, {"relaxed_in": "r2SCAN", "place": "the fourth atomic layer of GaAs", "sort": "in place of As", "height_over_the_boundary_A": -5.6, "neighbours": "3 Ga at 1.99 to 2.01 Å", "replaces_atom": 79, "moved_off_that_site_A": 0.5, "counts_as_the_interface": true, "energy_eV": {"r2SCAN": 0.68, "HSE06": 0.62}, "electron_barrier_shift_eV": {"r2SCAN": -0.43, "HSE06": -0.54}}, {"relaxed_in": "r2SCAN", "place": "the second atomic layer of GaAs", "sort": "in place of As", "height_over_the_boundary_A": -2.9, "neighbours": "3 Ga at 1.98 to 1.99 Å", "replaces_atom": 81, "moved_off_that_site_A": 0.6, "counts_as_the_interface": true, "energy_eV": {"r2SCAN": 0.0, "HSE06": 0.0}, "electron_barrier_shift_eV": {"r2SCAN": -0.25, "HSE06": -0.28}}], "change_in_an_electrons_potential_energy": {"about": "In r²SCAN, with the dopant on that lowest site: the median over the other atoms in slices of 4 Å, against the deep atoms of GaAs.", "height_over_the_boundary_A": [-30, -27, -22, -18, -14, -10, -6, -2, 2, 6, 11, 14, 16], "eV": [0.0, 0.0, 0.0, 0.0, 0.0, 0.01, 0.02, 0.09, 0.24, 0.26, 0.25, 0.25, 0.25]}, "structures": {"about": "Cartesian positions in Å, both relaxed in r²SCAN. The doped one has the lowest site at the interface, and began from PET-MAD's relaxed structure. Atoms count from 1.", "cell": [[8.0141, 0.0, 0.0], [0.0, 8.0141, 0.0], [0.0, 0.0, 60.9699]], "boundary_z": 38.3, "held_atoms": [1, 2, 8, 9, 15, 16, 22, 23, 29, 30, 31, 32, 33, 34, 129, 130, 133, 134, 137, 138, 141, 142, 145, 146, 149, 150, 153, 154, 157, 158], "clean": ["As 2.002 0.054 7.325", "Ga 4.181 4.024 8.930", "As 4.007 6.022 10.343", "Ga 6.010 1.982 11.761", "As 6.010 4.006 13.163", "Ga 0.009 0.000 14.596", "As 0.000 2.004 16.013", "As 2.003 3.873 7.712", "Ga 3.833 0.016 8.931", "As 4.007 2.015 10.343", "Ga 6.010 6.030 11.763", "As 6.010 0.000 13.194", "Ga 8.005 4.007 14.596", "As 0.000 6.011 16.013", "As 6.010 7.877 7.713", "Ga 7.840 4.024 8.930", "As 0.000 6.022 10.344", "Ga 2.003 2.022 11.762", "As 2.003 4.006 13.194", "Ga 3.998 0.000 14.596", "As 4.007 2.004 16.013", "As 6.011 4.055 7.324", "Ga 0.173 0.016 8.931", "As 0.000 2.015 10.343", "Ga 2.003 5.989 11.761", "As 2.003 8.013 13.163", "Ga 4.016 4.007 14.596", "As 4.007 6.011 16.013", "H 2.001 6.561 7.197", "H 2.002 4.654 6.429", "H 2.003 2.505 7.078", "H 6.011 6.508 7.080", "H 6.011 0.641 6.428", "H 6.010 2.547 7.205", "Ga 2.003 6.008 17.431", "As 2.003 0.000 18.847", "Ga 4.008 4.007 20.266", "As 4.007 6.011 21.684", "Ga 6.011 2.003 23.102", "As 6.011 4.007 24.519", "Ga 0.001 0.000 25.937", "As 0.001 2.003 27.355", "Ga 2.004 6.010 28.773", "As 2.004 -0.001 30.191", "Ga 4.008 4.006 31.610", "Ga 2.003 2.006 17.431", "As 2.004 4.007 18.851", "Ga 4.006 0.000 20.266", "As 4.007 2.003 21.684", "Ga 6.011 6.011 23.102", "As 6.011 0.000 24.520", "Ga 0.000 4.007 25.937", "As 0.001 6.010 27.355", "Ga 2.004 2.003 28.773", "As 2.004 4.006 30.191", "Ga 4.008 -0.001 31.610", "Ga 6.010 6.013 17.431", "As 6.011 0.000 18.851", "Ga 8.013 4.007 20.266", "As 0.000 6.011 21.684", "Ga 2.004 2.004 23.102", "As 2.004 4.007 24.520", "Ga 4.007 0.000 25.937", "As 4.008 2.003 27.355", "Ga 6.011 6.010 28.773", "As 6.011 -0.001 30.191", "Ga 0.001 4.006 31.610", "Ga 6.010 2.001 17.431", "As 6.011 4.007 18.847", "Ga 0.001 0.000 20.266", "As 0.000 2.003 21.684", "Ga 2.004 6.010 23.102", "As 2.004 0.000 24.519", "Ga 4.008 4.007 25.937", "As 4.008 6.010 27.355", "Ga 6.011 2.003 28.773", "As 6.011 4.006 30.191", "Ga 0.001 -0.001 31.610", "As 4.008 6.010 33.026", "Ga 6.011 2.003 34.445", "As 6.012 4.006 35.867", "Ga 0.001 -0.001 37.351", "Au 2.005 6.009 41.443", "Au 0.002 6.008 43.609", "Au 6.013 6.006 45.769", "Au 0.002 4.005 41.395", "Au 6.013 4.004 43.588", "Au 4.010 4.002 45.781", "Au 4.009 2.002 38.977", "Au 2.005 4.005 39.336", "As 4.008 2.003 33.026", "Ga 6.011 6.010 34.445", "As 6.012 -0.001 35.867", "Ga 0.001 4.006 37.351", "Au 2.005 2.002 41.443", "Au 0.002 2.001 43.609", "Au 6.013 1.999 45.769", "Au 0.002 -0.002 41.394", "Au 6.013 8.011 43.588", "Au 4.010 8.010 45.781", "Au 4.008 6.009 38.977", "Au 2.005 -0.001 39.336", "As 0.001 6.010 33.026", "Ga 2.004 2.003 34.445", "As 2.005 4.006 35.867", "Ga 4.008 -0.001 37.351", "Au 6.012 6.009 41.443", "Au 4.009 6.008 43.609", "Au 2.006 6.006 45.769", "Au 4.009 4.005 41.395", "Au 2.006 4.004 43.588", "Au 0.003 4.002 45.781", "Au 0.001 2.002 38.977", "Au 6.012 4.006 39.336", "As 0.001 2.003 33.026", "Ga 2.004 6.010 34.445", "As 2.005 -0.001 35.867", "Ga 4.008 4.006 37.351", "Au 6.012 2.002 41.443", "Au 4.009 2.001 43.609", "Au 2.006 1.999 45.769", "Au 4.009 -0.002 41.395", "Au 2.006 8.011 43.588", "Au 0.003 8.010 45.781", "Au 0.002 6.009 38.977", "Au 6.012 -0.002 39.336", "Au 0.004 6.004 47.958", "Au 6.015 6.003 50.132", "Au 4.014 6.002 52.306", "Au 2.021 6.002 54.470", "Au 6.014 4.000 47.972", "Au 4.012 3.999 50.143", "Au 2.011 3.998 52.306", "Au 0.017 3.998 54.470", "Au 0.004 1.997 47.958", "Au 6.015 1.995 50.132", "Au 4.014 1.995 52.306", "Au 2.021 1.995 54.470", "Au 6.014 8.007 47.972", "Au 4.012 8.006 50.143", "Au 2.011 8.005 52.306", "Au 0.017 8.005 54.470", "Au 4.011 6.004 47.958", "Au 2.008 6.003 50.132", "Au 0.007 6.002 52.306", "Au 6.028 6.002 54.470", "Au 2.007 4.000 47.972", "Au 0.005 3.999 50.143", "Au 6.018 3.998 52.306", "Au 4.024 3.998 54.470", "Au 4.011 1.997 47.958", "Au 2.008 1.995 50.132", "Au 0.007 1.995 52.306", "Au 6.028 1.995 54.470", "Au 2.007 8.007 47.972", "Au 0.005 8.006 50.143", "Au 6.018 8.005 52.306", "Au 4.024 8.005 54.470"], "doped": ["As 2.002 0.054 7.450", "Ga 4.181 4.024 9.055", "As 4.015 6.022 10.468", "Ga 6.021 1.982 11.884", "As 6.026 4.005 13.287", "Ga 0.027 0.000 14.718", "As 0.024 2.003 16.135", "As 2.003 3.873 7.837", "Ga 3.833 0.016 9.056", "As 4.015 2.015 10.467", "Ga 6.021 6.029 11.887", "As 6.026 -0.001 13.317", "Ga 8.023 4.007 14.719", "As 0.024 6.011 16.135", "As 6.010 7.877 7.838", "Ga 7.840 4.024 9.055", "As 0.008 6.022 10.468", "Ga 2.013 2.022 11.886", "As 2.019 4.006 13.317", "Ga 4.015 0.000 14.717", "As 4.030 2.003 16.135", "As 6.011 4.055 7.449", "Ga 0.173 0.016 9.056", "As 0.008 2.016 10.467", "Ga 2.013 5.988 11.885", "As 2.019 8.012 13.285", "Ga 4.033 4.007 14.719", "As 4.030 6.011 16.135", "H 2.001 6.561 7.322", "H 2.002 4.654 6.554", "H 2.003 2.505 7.203", "H 6.011 6.508 7.205", "H 6.011 0.641 6.553", "H 6.010 2.547 7.330", "Ga 2.029 6.009 17.552", "As 2.035 -0.001 18.970", "Ga 4.041 4.006 20.385", "As 4.047 6.007 21.805", "Ga 6.053 2.007 23.223", "As 6.062 4.006 24.651", "Ga 0.048 -0.001 26.047", "As 0.061 1.988 27.479", "Ga 2.068 6.036 28.900", "As 2.093 -0.001 30.377", "Ga 4.053 4.005 31.678", "Ga 2.029 2.004 17.553", "As 2.035 4.006 18.970", "Ga 4.040 -0.001 20.390", "As 4.047 2.005 21.805", "Ga 6.053 6.005 23.223", "As 6.059 -0.001 24.631", "Ga 0.057 4.006 26.072", "As 0.061 6.023 27.479", "Ga 2.068 1.975 28.900", "As 2.062 4.006 30.265", "Ga 4.127 -0.001 31.814", "Ga 6.036 6.013 17.552", "As 6.041 -0.001 18.971", "Ga 8.046 4.006 20.383", "As 0.038 6.007 21.802", "Ga 2.043 2.005 23.218", "As 2.048 4.006 24.638", "Ga 4.055 -0.001 26.041", "As 4.057 1.993 27.464", "Ga 6.060 6.013 28.878", "As 6.060 -0.001 30.301", "Ga 0.067 4.005 31.675", "Ga 6.036 2.000 17.551", "As 6.041 4.006 18.965", "Ga 0.033 -0.001 20.387", "As 0.038 2.005 21.802", "Ga 2.043 6.007 23.218", "As 2.048 -0.001 24.629", "Ga 4.049 4.006 26.058", "As 4.057 6.018 27.464", "Ga 6.060 1.998 28.878", "As 6.065 4.006 30.278", "Ga 0.030 -0.002 31.729", "As 4.100 5.939 33.171", "Ga 6.121 2.243 34.579", "O 6.357 4.006 35.447", "Ga -0.025 -0.001 37.316", "Au 1.736 6.001 41.467", "Au -0.218 5.993 43.607", "Au 5.858 6.004 45.769", "Au -0.329 4.006 41.330", "Au 5.791 4.005 43.579", "Au 3.854 4.003 45.783", "Au 3.761 1.917 39.092", "Au 1.728 4.005 39.465", "As 4.100 2.073 33.171", "Ga 6.121 5.770 34.578", "As 6.002 -0.001 35.888", "Ga -0.481 4.006 37.053", "Au 1.736 2.011 41.467", "Au -0.218 2.017 43.607", "Au 5.859 2.002 45.769", "Au -0.277 -0.001 41.461", "Au 5.788 8.012 43.592", "Au 3.853 8.010 45.771", "Au 3.760 6.095 39.093", "Au 1.670 0.000 39.384", "As 0.059 5.985 33.105", "Ga 2.054 2.021 34.518", "As 1.835 4.006 35.927", "Ga 3.991 -0.001 37.394", "Au 5.768 5.992 41.386", "Au 3.794 6.006 43.602", "Au 1.851 6.007 45.770", "Au 3.817 4.006 41.392", "Au 1.788 4.005 43.587", "Au -0.153 4.003 45.786", "Au -0.228 2.065 38.791", "Au 5.765 4.007 39.014", "As 0.059 2.026 33.105", "Ga 2.054 5.991 34.519", "As 2.020 -0.001 35.895", "Ga 3.569 4.006 37.657", "Au 5.767 2.020 41.386", "Au 3.794 2.004 43.602", "Au 1.851 1.999 45.770", "Au 3.764 -0.001 41.414", "Au 1.783 8.012 43.591", "Au -0.150 8.010 45.780", "Au -0.227 5.947 38.792", "Au 5.866 -0.001 39.362", "Au -0.075 6.004 47.961", "Au 5.987 6.004 50.136", "Au 4.014 6.002 52.306", "Au 2.021 6.002 54.470", "Au 5.935 4.001 47.972", "Au 3.985 3.999 50.143", "Au 2.011 3.998 52.306", "Au 0.017 3.998 54.470", "Au -0.075 1.998 47.961", "Au 5.987 1.995 50.136", "Au 4.014 1.995 52.306", "Au 2.021 1.995 54.470", "Au 5.935 8.008 47.964", "Au 3.986 8.006 50.139", "Au 2.011 8.005 52.306", "Au 0.017 8.005 54.470", "Au 3.933 6.004 47.958", "Au 1.980 6.002 50.134", "Au 0.007 6.002 52.306", "Au 6.028 6.002 54.470", "Au 1.929 4.001 47.973", "Au -0.026 3.999 50.144", "Au 6.018 3.998 52.306", "Au 4.024 3.998 54.470", "Au 3.933 1.998 47.958", "Au 1.980 1.997 50.134", "Au 0.007 1.995 52.306", "Au 6.028 1.995 54.470", "Au 1.930 8.008 47.974", "Au -0.023 8.006 50.140", "Au 6.018 8.005 52.306", "Au 4.024 8.005 54.470"]}, "run_times": ["r²SCAN relaxation in our DFT code, 19 runs (158 atoms): 329 to 1,834 s each on 16 vCPUs (AMD EPYC).", "search of the dopant's sites with the learned potential PET-MAD (158 atoms): 149 s on 16 vCPUs (Intel Xeon).", "r²SCAN single point in our DFT code, 15 runs (158 to 316 atoms): 366 to 683 s each on 32 vCPUs (AMD EPYC).", "HSE06 single point in our DFT code, 8 runs (158 atoms): 279 to 434 s each on 32 vCPUs (AMD EPYC).", "r²SCAN single point in our DFT code, 8 runs (158 atoms): 125 to 245 s each on 16 vCPUs (AMD EPYC).", "r²SCAN relaxation in our DFT code, 8 runs (316 atoms): 314 to 1,409 s each on 32 vCPUs (AMD EPYC).", "r²SCAN band edges of a bulk crystal in our DFT code, 2 runs (2 atoms): 5 to 7 s each on 16 vCPUs (AMD EPYC).", "HSE06 band edges of a bulk crystal in our DFT code (2 atoms): 8 s on 16 vCPUs (AMD EPYC)."]}